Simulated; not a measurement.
{"formula": "Ba2YCu3O7", "space_group": "Pmmm", "property": "the elastic constants, and the bulk, shear and Young's moduli", "method": {"name": "small strains, starting from the crystal as relaxed in RPBE", "program": "our DFT code", "run_in": "RPBE", "as_run": ["Our DFT code strained the relaxed crystal, in RPBE."], "by_quantity": ["bulk modulus: RPBE, Hill's mean"], "in_general": "The cell is strained slightly along each independent direction, its atoms are relaxed, and the elastic constants are read from the stresses, in the ground state's own method and magnetic order. The moduli are Hill's means for a dense polycrystal at 0 K. They say how a perfect crystal gives at first, and nothing of when it yields or breaks. Our DFT code, VASP or ABINIT gives the forces and stresses, and our own scripts fit the constants to them. Outside our DFT code they also relax the atoms, and they correct VASP's stress for its cutoff."}, "notes": ["Our DFT code strained the relaxed crystal, in RPBE."], "structure": {"cell": {"a": 3.856, "b": 3.961, "c": 12.059}, "sites": [["Ba", "2q", 0, 0, 0.3206], ["Y", "1a", 0, 0, 0], ["Cu", "1h", 0.5, 0.5, 0.5], ["Cu", "2t", 0.5, 0.5, 0.1442], ["O", "1d", 0.5, 0, 0.5], ["O", "2r", 0, 0.5, 0.118], ["O", "2s", 0.5, 0, 0.1204], ["O", "2t", 0.5, 0.5, 0.3429]], "relaxed_in": "RPBE", "starting_structure": "a measured one from the Crystallography Open Database"}, "values": {"bulk_modulus_in_GPa": 89, "shear_modulus_in_GPa": 47, "Young's_modulus_in_GPa": 120}, "notes_on_the_results": {"notes": ["Elastic constants in GPa (atoms relaxed under strains of about 2%, x along a and y in the plane of a and b): C₁₁ = 191, C₁₂ = 102, C₁₃ = 45.5, C₂₂ = 202, C₂₃ = 46.8, C₃₃ = 95.8, C₄₄ = 42.2, C₅₅ = 33.3, C₆₆ = 74.4.", "A polycrystal, by Hill's mean: bulk modulus 88.6 GPa, shear modulus 47.0 GPa, Young's modulus 120 GPa, Poisson's ratio 0.27."]}, "run_times": {"this_calculation": ["Our DFT code, RPBE relaxation in a fixed cell for the elastic constants, 6 runs (13 atoms, 1,836 k-points): from 2.7 min to 8.1 min (both of those: 6 steps) on 16 vCPUs, summing to 26 min."]}}